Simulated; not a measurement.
{"material": "amorphous SiO₂/largely crystalline HfO₂ with an oxide layer of U, at 3.6×10¹⁴ cations/cm²", "family": "thinner and thicker dipole layers between amorphous silica and largely crystalline hafnia", "design": {"dopant": "U", "codopant": null, "share": 50, "cations": 4}, "added_cations_1e14_per_cm2": {"U": 3.63}, "method": "Learned potentials made this structure. NEP89 quenched the two films, and PET-MAD relaxed them, and then, with every mass set to 25 u, melted the middle of the stack at 5000 K, held it at 3200 K for 4.5 ps, cooled it to 1400 K in 9 ps and then to 100 K, and relaxed it. r²SCAN at 500 eV (PAW, Γ point, dipole correction) then relaxed it for up to 12 steps, towards 0.12 eV/Å. Atoms tagged 0 stayed where the potentials put them, and those tagged 2 moved as one body. The undoped stacks' and crystalline oxides' values were calculated beforehand in the DFT code, with the same PAW files. A threshold shift is the vacuum step of a blank, which is the same stack with a layer of HfO₂, less this stack's. The blank's layer has as many cations as this one. What HSE06 adds to the blank is taken from a blank with eight. No cell was tested for whether bonds still join the silica to the hafnia.", "check_against_measurements": "At this dose the method failed its check. With La, Al and Y, mean shifts from the blank were 0.165 V off, where predicting no shift gives 0.166, though the three came out in the measured order. From the stack with no layer, which wasn't the check's zero, they were 0.05 V off. The measured values were interpolated or scaled from other doses, and the other elements and quantities are unchecked at this one. No measured shift was compared for U.", "limits": "There is no silicon channel, gate metal or fixed charge, and the layer was put at the interface by hand. The potentials have no explicit long-range electrostatics. PET-MAD's energies favour large dipoles more than r²SCAN's do, so it probably exaggerates differences between layers. The slab's free faces can set its gap. The melt's height is fixed by an assumed volume for each oxide, which the added thickness mostly repeats.", "note": "This is one small glass. Its step scatters from glass to glass by 0.6 to 1.2 V, depending on the layer, so only the mean of many is a prediction. A state's shares are as the DFT code divides it among the atoms, and another division would give other shares.", "zero_of_the_shifts": "The blank only adds HfO₂ to HfO₂, which should shift nothing, yet its vacuum step lies 0.21 ± 0.05 V from that of the stack with no layer, for an unknown cause. So the zero of these shifts is unsure by about that much, and those from the blank were mostly more negative than the measured ones.", "threshold_shift_of_all_cells_V": {"mean": -0.295, "standard_error": 0.068, "cells": 122, "mean_from_the_stack_with_no_layer": -0.094}, "r2SCAN": {"vacuum_step_hafnia_less_silica_eV": -1.859, "slab_gap_eV": 1.802, "highest_filled_state_shares": {"O": 0.91, "Si": 0.0, "Hf": 0.04, "U": 0.04}, "lowest_empty_state_shares": {"O": 0.11, "Si": 0.0, "Hf": 0.0, "U": 0.89}, "threshold_shift_V": 1.196, "largest_force_left_eV_per_angstrom": 0.323, "dopants": {"U": {"effective_coordination_number": 4.06, "oxygen_bond_angstrom": 1.993, "share_of_its_oxygens_on_Si": 0.22, "share_of_its_oxygens_on_Hf": 0.61}}, "Si_O_Si_bridges": 44, "oxygens_on_one_Si": 8, "O_O_bonds": 0}, "structure_from_the_learned_potentials": {"cell_angstrom": [10.5, 10.5, 28.0], "elements": "O Si Si O Si Si O O O O O O O O Si Si O Si O O Si O Si O O O O O O O O O Si Si Si Si O Si O O O O O O O O O Si Si Si O O Si O Si Si Si O O Si O Si O O O O O O O O Si O O O O Hf O Hf Hf O O Hf O O Hf O O O O O O O O O Hf O O O O Hf Hf O Hf Hf Hf O O Hf O Hf O O Hf Hf Hf O Hf O Hf Hf O Hf O O O O O O O O O O O O Hf O O Hf O O Hf Hf O O O O O O O U O U O O O O U U O O", "tags": "0011110101001001111010101000011110000011100111111000010001011110000010012121122121112112222211121212122112222122222112121111111221211112222112121111111111111111", "positions_angstrom": [[3.792, 8.636, 7.42], [7.759, 6.128, 5.687], [9.896, 1.22, 9.318], [2.928, 7.695, 14.753], [0.429, 8.649, 8.832], [0.112, 2.542, 14.097], [2.529, 9.743, 5.491], [3.965, 5.065, 9.572], [0.84, 8.974, 7.294], [9.847, 7.368, 8.815], [9.82, 1.981, 7.822], [0.315, 0.647, 5.802], [4.321, 2.565, 15.661], [5.934, 2.507, 5.396], [5.158, 8.145, 8.161], [7.422, 1.313, 11.152], [7.782, 2.917, 11.333], [3.172, 1.216, 8.8], [3.774, 3.493, 11.626], [5.305, 6.587, 7.779], [0.428, 3.569, 11.352], [7.894, 6.068, 7.298], [6.405, 5.451, 12.76], [7.062, 10.428, 5.351], [6.512, 3.324, 9.162], [6.581, 5.103, 5.239], [7.075, 1.338, 7.548], [5.059, 8.904, 5.113], [7.426, 7.683, 5.278], [4.667, 8.406, 9.686], [7.691, 8.434, 15.184], [6.08, 1.075, 10.225], [7.404, 4.11, 10.273], [0.003, 4.905, 5.826], [1.467, 10.311, 6.575], [2.9, 5.617, 5.62], [6.392, 8.9, 7.418], [5.436, 4.038, 5.704], [5.545, 6.826, 12.911], [3.289, 8.779, 11.825], [8.507, 0.846, 10.033], [0.161, 3.307, 5.672], [8.515, 2.015, 5.5], [6.601, 5.208, 11.145], [1.025, 2.869, 12.745], [0.05, 2.357, 10.325], [2.801, 2.676, 9.338], [9.386, 5.06, 13.448], [6.071, 1.791, 8.755], [7.073, 1.446, 5.93], [10.377, 5.223, 7.424], [4.625, 1.343, 8.128], [3.629, 8.592, 5.784], [8.614, 4.906, 9.472], [6.535, 8.962, 5.779], [9.963, 1.967, 6.202], [4.356, 5.309, 8.043], [1.564, 4.493, 10.656], [9.2, 5.596, 5.104], [3.042, 3.947, 10.292], [3.123, 0.079, 9.936], [3.191, 8.989, 10.229], [0.025, 10.193, 9.302], [1.372, 5.433, 5.152], [4.016, 4.548, 5.033], [2.956, 5.472, 7.245], [5.168, 4.098, 7.319], [2.117, 0.875, 7.649], [7.466, 0.884, 15.326], [3.246, 7.139, 5.212], [9.157, 5.873, 8.277], [9.401, 3.622, 14.237], [4.282, 7.529, 22.967], [9.208, 9.026, 12.826], [0.785, 10.343, 22.922], [4.176, 2.562, 17.748], [9.861, 1.697, 17.875], [0.784, 3.723, 21.432], [4.285, 8.975, 21.445], [7.542, 1.196, 18.751], [6.037, 5.138, 20.951], [9.634, 5.552, 18.744], [10.411, 6.056, 14.226], [1.81, 8.29, 9.667], [4.284, 3.722, 21.435], [7.6, 6.388, 18.428], [7.799, 9.17, 19.284], [6.036, 10.388, 20.961], [0.784, 5.089, 22.907], [7.782, 10.342, 22.922], [7.786, 5.09, 22.908], [2.535, 5.137, 20.952], [0.77, 9.685, 19.256], [5.353, 6.689, 15.962], [2.664, 10.364, 18.888], [7.782, 2.285, 22.963], [2.791, 9.076, 17.174], [7.782, 7.53, 22.966], [0.193, 8.855, 14.94], [6.033, 6.385, 22.537], [8.031, 2.827, 17.728], [4.282, 2.283, 22.966], [0.784, 8.976, 21.448], [9.404, 10.468, 18.814], [5.992, 5.2, 18.829], [2.535, 2.608, 21.15], [9.534, 7.862, 21.156], [7.784, 8.976, 21.446], [9.533, 10.389, 20.966], [5.932, 10.365, 18.821], [6.033, 7.862, 21.155], [2.534, 10.389, 20.963], [9.533, 6.383, 22.538], [9.532, 1.141, 22.547], [2.534, 6.384, 22.537], [2.263, 1.465, 17.747], [5.461, 0.897, 15.086], [0.784, 2.285, 22.962], [7.962, 8.085, 17.13], [6.034, 1.137, 22.544], [4.333, 6.377, 18.458], [2.462, 5.395, 18.842], [2.07, 6.386, 16.832], [4.313, 1.19, 19.268], [4.915, 9.509, 14.73], [4.265, 9.136, 19.331], [9.578, 4.142, 17.253], [9.533, 2.61, 21.152], [4.288, 10.341, 22.919], [1.124, 2.721, 15.339], [4.285, 5.088, 22.908], [6.124, 3.635, 17.494], [0.806, 3.952, 19.232], [9.181, 9.614, 17.079], [4.253, 8.175, 13.387], [9.535, 5.137, 20.95], [6.032, 2.609, 21.151], [7.783, 3.724, 21.433], [2.535, 7.863, 21.155], [4.293, 3.968, 19.347], [0.889, 2.936, 17.322], [2.534, 1.14, 22.545], [5.653, 4.242, 13.511], [0.784, 7.529, 22.966], [7.317, 0.567, 12.561], [7.903, 3.984, 19.32], [10.001, 1.071, 13.982], [2.661, 3.982, 17.394], [9.704, 6.901, 17.054], [3.69, 3.341, 13.711], [4.438, 1.58, 13.398], [8.562, 10.037, 14.16], [2.938, 4.934, 14.078], [9.854, 4.653, 11.922], [0.83, 6.493, 19.14], [6.029, 8.811, 17.419], [0.867, 7.331, 15.659], [4.223, 7.871, 16.712], [7.896, 5.661, 13.402], [5.271, 0.798, 17.074]]}, "structure_after_r2SCAN": {"cell_angstrom": [10.5, 10.5, 28.0], "elements": "O Si Si O Si Si O O O O O O O O Si Si O Si O O Si O Si O O O O O O O O O Si Si Si Si O Si O O O O O O O O O Si Si Si O O Si O Si Si Si O O Si O Si O O O O O O O O Si O O O O Hf O Hf Hf O O Hf O O Hf O O O O O O O O O Hf O O O O Hf Hf O Hf Hf Hf O O Hf O Hf O O Hf Hf Hf O Hf O Hf Hf O Hf O O O O O O O O O O O O Hf O O Hf O O Hf Hf O O O O O O O U O U O O O O U U O O", "tags": "0011110101001001111010101000011110000011100111111000010001011110000010012121122121112112222211121212122112222122222112121111111221211112222112121111111111111111", "positions_angstrom": [[3.792, 8.636, 7.42], [7.759, 6.128, 5.687], [9.895, 1.151, 9.276], [3.577, 7.356, 14.582], [0.437, 8.61, 8.819], [0.47, 2.209, 13.784], [2.529, 9.743, 5.491], [4.011, 5.113, 9.574], [0.84, 8.974, 7.294], [9.84, 7.35, 8.824], [9.82, 1.981, 7.822], [0.315, 0.647, 5.802], [4.813, 2.285, 15.304], [5.934, 2.507, 5.396], [5.158, 8.145, 8.161], [7.448, 1.268, 11.188], [7.782, 2.868, 11.346], [3.176, 1.192, 8.805], [3.813, 3.693, 11.629], [5.305, 6.587, 7.779], [0.538, 3.486, 11.157], [7.894, 6.068, 7.298], [6.582, 5.372, 12.777], [7.062, 10.428, 5.351], [6.498, 3.28, 9.194], [6.581, 5.103, 5.239], [7.075, 1.338, 7.548], [5.059, 8.904, 5.113], [7.426, 7.683, 5.278], [4.681, 8.409, 9.688], [8.168, 8.098, 14.85], [6.126, 1.002, 10.24], [7.446, 4.058, 10.259], [0.003, 4.905, 5.826], [1.467, 10.311, 6.575], [2.9, 5.617, 5.62], [6.392, 8.9, 7.418], [5.436, 4.038, 5.704], [5.965, 6.861, 12.916], [3.306, 8.689, 11.805], [8.56, 0.793, 10.11], [0.161, 3.307, 5.672], [8.515, 2.015, 5.5], [6.708, 5.168, 11.164], [1.269, 2.756, 12.46], [0.134, 2.268, 10.201], [2.886, 2.649, 9.399], [9.528, 4.655, 13.34], [6.074, 1.749, 8.769], [7.073, 1.446, 5.93], [10.377, 5.223, 7.424], [4.625, 1.343, 8.128], [3.629, 8.592, 5.784], [8.632, 4.851, 9.436], [6.535, 8.962, 5.779], [9.963, 1.967, 6.202], [4.356, 5.309, 8.043], [1.579, 4.517, 10.489], [9.2, 5.596, 5.104], [3.086, 3.989, 10.251], [3.114, 0.05, 9.936], [3.187, 8.956, 10.22], [0.012, 10.137, 9.289], [1.372, 5.433, 5.152], [4.016, 4.548, 5.033], [2.956, 5.472, 7.245], [5.168, 4.098, 7.319], [2.117, 0.875, 7.649], [8.143, 0.816, 15.261], [3.246, 7.139, 5.212], [9.157, 5.873, 8.277], [9.664, 3.161, 14.023], [4.832, 7.021, 22.509], [9.402, 8.9, 12.59], [1.334, 9.836, 22.464], [4.712, 2.128, 17.342], [10.405, 1.185, 17.393], [1.334, 3.216, 20.974], [4.834, 8.467, 20.987], [8.154, 0.734, 18.401], [6.586, 4.631, 20.492], [10.103, 5.026, 18.33], [10.676, 5.568, 14.036], [1.819, 8.251, 9.646], [4.833, 3.215, 20.976], [8.205, 5.958, 18.094], [8.384, 8.668, 18.771], [6.586, 9.881, 20.502], [1.333, 4.581, 22.449], [8.332, 9.835, 22.463], [8.336, 4.582, 22.449], [3.084, 4.63, 20.493], [1.31, 9.208, 18.798], [6.074, 6.063, 16.253], [3.193, 9.911, 18.438], [8.331, 1.777, 22.505], [3.354, 8.659, 16.794], [8.331, 7.022, 22.507], [0.842, 8.271, 14.469], [6.583, 5.877, 22.079], [8.522, 2.263, 17.166], [4.832, 1.775, 22.507], [1.334, 8.469, 20.989], [9.962, 10.003, 18.366], [6.555, 4.74, 18.333], [3.084, 2.101, 20.692], [10.084, 7.354, 20.697], [8.334, 8.468, 20.988], [10.082, 9.881, 20.507], [6.487, 10.018, 18.33], [6.583, 7.354, 20.696], [3.083, 9.882, 20.504], [10.083, 5.876, 22.079], [10.082, 0.634, 22.088], [3.083, 5.877, 22.079], [2.803, 1.022, 17.326], [6.094, 0.878, 14.502], [1.334, 1.778, 22.504], [8.5, 7.62, 16.798], [6.583, 0.63, 22.086], [4.784, 5.98, 18.377], [2.946, 4.927, 18.454], [2.754, 6.1, 16.626], [4.851, 0.703, 18.828], [5.419, 9.567, 14.293], [4.835, 8.654, 18.829], [10.085, 3.647, 16.823], [10.083, 2.102, 20.693], [4.838, 9.833, 22.461], [1.59, 2.333, 14.936], [4.835, 4.581, 22.449], [6.672, 3.23, 17.007], [1.336, 3.418, 18.819], [9.698, 9.195, 16.56], [4.609, 8.2, 13.164], [10.084, 4.63, 20.491], [6.582, 2.102, 20.693], [8.332, 3.216, 20.974], [3.084, 7.356, 20.697], [4.875, 3.491, 18.886], [1.406, 2.465, 16.962], [3.083, 0.632, 22.087], [5.659, 4.283, 13.524], [1.334, 7.022, 22.508], [7.388, 0.592, 12.684], [8.4, 3.485, 18.833], [10.507, 0.689, 13.609], [3.151, 3.563, 16.962], [10.314, 6.49, 16.629], [3.809, 3.195, 13.623], [4.711, 1.588, 13.015], [9.074, 9.748, 14.129], [2.884, 4.73, 14.144], [9.89, 4.436, 11.774], [1.295, 5.956, 18.77], [6.565, 8.486, 16.934], [1.487, 6.709, 15.2], [4.783, 7.348, 16.668], [8.067, 5.289, 13.478], [5.97, 0.577, 16.632]]}, "run_times": ["melt and quench of 2 cells with the learned potential PET-MAD, 64 runs (160 atoms): 1,976 to 4,891 s each on 4 vCPUs (AMD EPYC, Intel Xeon).", "r²SCAN relaxation, 128 runs (160 atoms): 357 to 4,882 s each on 16 vCPUs (AMD EPYC, Intel Xeon).", "HSE06 single point, 4 runs (160 atoms): 571 to 777 s each on 16 vCPUs (AMD EPYC)."]}